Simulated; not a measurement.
{"formula": "Na2Dy2B2TeO10", "space_group": "P2_1/c", "property": "orbital make-up of the electronic states", "method": {"name": "r²SCAN, with Löwdin's projections of the states", "program": "our DFT code", "known_error": "In our tests on 61 crystals, our DFT code and VASP agreed within 0.05 eV on a centre and 1 point on a share nine times in ten, but another choice of orbitals often changes a share by 10 to 60% of itself, and typically moves a centre by 0.1 eV, or by 0.3 for an early metal's d and 0.7 for a metal's p."}, "notes": ["Our DFT code projects the states on free atoms' orbitals, made orthogonal by Löwdin's method, and our own script averages over energy, so counts and shares are approximate.", "A shell's centre is the mean energy of the middle 80% of its filled states, over all its element's atoms, and its marks are the means around their 10% and 90% points. Its count includes its share of the bonds, so a formally empty shell has one too.", "What a shell has below the lowest energy that is counted, as in the 2s bands of N, O and F, is left out, so its count can be short.", "Energies are from the valence-band top, and states are counted down to −12 eV, or −17 for Te 5s. A shell may have gaps between its marks, so its centre is a mean and needn't be a level. Weight in a distant band can pull a mark far out, and the centre too.", "The shares of the highest filled and the lowest empty state are means over any states that are degenerate with them. Those within 0.3 eV can differ, since a flatter band nearby can outweigh that state.", "The rest of the states lies in shells that aren't named, such as most elements' outer s, or in no orbital, as between the atoms. Most metals' empty p shells aren't projected on, so their neighbours' counts and shares take in part of that weight.", "The d shell of Dy is wide enough to take in part of the neighbours' states, so its weight in the filled states can be too high.", "These states are calculated without spin–orbit coupling, which would split Te 5p.", "The remaining notes are on the crystal's structure and ground state.", "Dy is calculated as trivalent, with its 4f electrons held in the core, so their moment and levels are left out. Its PAW file is pslibrary's, regenerated with an added f projector that was set by agreement with VASP.", "The gap in r²SCAN is usually too narrow, but the 4f levels that are left out, above all Pr's and Tb's, can really lie inside a wide gap, and make the real one narrower still.", "The ground state's values with spin–orbit coupling are our DFT code's without it, plus the changes that VASP finds in r²SCAN, since our DFT code can't add it with our PAW files that hold 4f electrons in the core."], "structure": {"cell": {"a": 6.29, "b": 9.949, "c": 6.735, "beta": 103.93}, "sites": [["Na", "4e", 0.412, 0.11, 0.832], ["Dy", "4e", 0.1261, 0.6672, 0.0224], ["B", "4e", 0.337, 0.0997, 0.3708], ["Te", "2a", 0, 0, 0], ["O", "4e", 0.0089, 0.1493, 0.8235], ["O", "4e", 0.1589, 0.6162, 0.3636], ["O", "4e", 0.2005, 0.0605, 0.4903], ["O", "4e", 0.2914, 0.0591, 0.1631], ["O", "4e", 0.4825, 0.6745, 0.0587]], "relaxed_in": "r²SCAN", "starting_structure": "a calculated one from the Materials Project"}, "values": {"filled_shells": {"Dy 5d": {"electrons_per_atom": 1.2, "centre_eV": -2.77, "lower_mark_eV": -5.2, "upper_mark_eV": -0.8}, "B 2p": {"electrons_per_atom": 1.1, "centre_eV": -4.05, "lower_mark_eV": -5.7, "upper_mark_eV": -2.4}, "Te 5s": {"electrons_per_atom": 0.7, "centre_eV": -9.49, "lower_mark_eV": -9.7, "upper_mark_eV": -7.1}, "Te 5p": {"electrons_per_atom": 1.3, "centre_eV": -5.47, "lower_mark_eV": -7.1, "upper_mark_eV": -3.3}, "O 2p": {"electrons_per_atom": 5.0, "centre_eV": -2.29, "lower_mark_eV": -5.4, "upper_mark_eV": -0.5}}, "shares_within_0.3_eV_of_the_valence_band_top_percent": {"O 2p": 95, "Dy 5d": 2, "the rest": 2}, "shares_within_0.3_eV_of_the_conduction_band_bottom_percent": {"O 2p": 37, "Te 5s": 27, "Dy 5d": 5, "B 2p": 1, "the rest": 30}, "shares_of_the_highest_filled_state_percent": {"O 2p": 96, "Dy 5d": 2, "the rest": 2}, "shares_of_the_lowest_empty_state_percent": {"O 2p": 32, "Te 5s": 25, "Dy 5d": 5, "B 2p": 1, "the rest": 37}}, "ground_state": {"method": "r²SCAN", "program": "our DFT code", "energy_above_hull_meV_per_atom": 0, "magnetic_order_without_4f_moments": "none"}, "run_times": {"this_property": ["Our DFT code, r²SCAN single point with density of states (34 atoms, 48 k-points, 486-point k-mesh for the density of states): 83 s on 16 vCPUs (AMD EPYC)."]}}